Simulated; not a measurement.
{"formula": "RuOF", "space_group": "P4_12_12", "property": "optical response and colour of a metal", "method": {"name": "r²SCAN", "program": "dft", "known_error": "In our tests on 21 metals, its reflectance near 633 nm missed the measured one by 4 percentage points in the median, but by 19 to 28 in copper, TiN and AuAl₂, and in an earlier test by 38 in VN."}, "notes": ["The spectrum is that of independent particles, without local fields or spin–orbit coupling. The free electrons' damping isn't calculated, but taken as 0.1 eV. The transitions between bands are smeared by 0.1 eV, and their lifetimes, which would smooth peaks and dips, are left out.", "A reflectance is a flat surface's at normal incidence, and the colour is that of its mirror reflection in daylight. They and ε are means over polarisations. The film is free-standing and has that mean ε, and the sunlight is AM1.5G. The sphere is far smaller than the wavelength, and a value for a range is a mean over photon energy. The dip is the lowest clear local minimum from 390 to 750 nm, and its place is only rough.", "Correlation, which makes the electrons of a narrow d band heavier, is left out, so the real plasma energies are probably lower."], "caution": "Some of these results are doubtful; see the notes after them.", "values": {"unscreened_plasma_energy_of_free_electrons_eV": null, "polarisation_of_plasmon_and_onset": "none, as they are those of the mean ε", "lowest_plasmon_eV": null, "interband_onset_eV": null, "reflectance_percent": {"450 nm": 34, "550 nm": 32, "633 nm": 29, "650 nm": 31}, "permittivity_at_633_nm": {"ε1": 2.3, "ε2": 6.1}, "dip_in_reflectance": {"wavelength_nm": 610, "reflectance_percent": 28}, "interband_ε2": {"0.5 eV": 26, "0.75 eV": 36, "1 eV": 19, "1.25 eV": 13, "1.5 eV": 10, "2 eV": 5.9, "3 eV": 6.6, "5 eV": 2.8}, "colour_CIELAB": {"L*": 63, "a*": -3, "b*": -2, "C*": 4}, "sunlight_absorbed_by_an_opaque_piece_percent": 60, "daylight_through_a_10_nm_film_percent": 50, "width_of_hyperbolic_range_eV": 0.0, "absorption_of_a_small_sphere_in_water_um2_per_um3": {"400 to 700 nm": 23, "700 to 1350 nm": 11}, "mean_interband_ε2_from_800_to_2500_nm": 21}, "structure": {"cell": {"a": 4.648, "c": 6.301}, "sites": [["Ru", "4a", 0.0302, 0.0302, 0], ["O", "4a", 0.3208, 0.3208, 0], ["F", "4a", 0.708, 0.708, 0]], "relaxed_in": "r²SCAN", "starting_structure": "a calculated one from the Open Quantum Materials Database"}, "ground_state": {"method": "r²SCAN", "program": "dft", "energy_above_hull_meV_per_atom": 118, "magnetic_order": "none"}, "notes_on_the_results": {"notes": ["In this method it is a semimetal, whose few free carriers depend on how the Fermi level is smeared. Their plasma energy comes out about 0.2 eV (0.2 across c and 0.3 along c), which is too rough to count as a value, and the plasmon gets none either.", "Up to 8 eV, the mean ε₂ of the transitions between bands has local peaks of 37 at 0.7 eV, 8.7 at 2.4 eV and 4.7 at 4.7 eV. It is already over 1 at 0.3 eV, the lowest energy that is looked at, so no onset is given.", "At 633 nm, by axis, ε is 3.3 + 5.5i across c and 0.16 + 7.4i along c. Depending on the polarisation, it reflects 25% across c and 37% along c, a contrast of 11 points by the unrounded values.", "Between 0.5 and 5 eV, a small sphere of it in water absorbs with its most prominent peak at 4.94 eV, where its cross-section for each volume is 75 μm² per μm³ and ε is −0.53 + 4.0i for the polarisation that absorbs most. The sphere's plasmon needs ε₁ near −3.5 and a small ε₂.", "From 0.74 eV to 1.25 eV, ε₁ is negative for one polarisation and positive for another, and that is the widest of several such stretches. But to count as hyperbolic it has to be larger in size than ε₂ in both, and no such range is 0.05 eV wide. Within that stretch it comes nearest at 0.84 eV, where ε is 12 + 28i across c and −17 + 38i along c.", "The remaining notes are on the crystal's structure and ground state.", "The ground state's bands, in r²SCAN, touch or overlap only slightly, and that functional can close a real gap."]}, "run_times": {"this_property": ["r²SCAN single point with independent-particle optics (12 atoms, 256 k-points, 123 bands, k·p interpolation between the k-points): 1.7 min on 4 vCPUs (Intel Xeon)."]}}